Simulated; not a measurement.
{"formula": "LiY2Ti2O5S2", "space_group": "Immm", "property": "phonon spectrum", "method": {"name": "harmonic phonons by finite displacements in r²SCAN", "program": "The DFT code for the forces and phonopy 4.13 for the interpolation, with our own scripts for the force constants and sums", "known_error": "In our tests on crystals that r²SCAN makes magnetic metals, the highest optical frequency at Γ, without any longitudinal shift, was typically 4% from the measured one and at worst 19% (12 crystals), but it gave a stable ferromagnet (hcp Co) a large imaginary mode in two programs."}, "notes": ["The force constants are from frozen waves at 12 distinct wavevectors, on a superlattice that is at least 10 Å across. The softest waves were calculated again with more k-points.", "The electrons are smeared by 0.15 eV, which weakens any anomaly that comes from the Fermi surface.", "The sums over the modes are given whether or not the crystal survives to each temperature, and leave out anharmonicity, thermal expansion, the electrons' part and the spins' part.", "The k-points can move a metal's low modes far: in our tests a denser mesh raised one by half in one metal, and made a large imaginary one real in another.", "The spectrum is that of this magnetic state, and weak moments that the real metal lacks could hide an instability.", "An instability that the Fermi surface causes between the calculated wavevectors could be missed, as could a weak one to a uniform strain.", "The Debye temperature is that of a Debye spectrum with the same mean frequency, and can lie far from the usual one, which rests on the sound waves.", "The dispersion's lines are in the reciprocal axes of the conventional cell, and run from Γ up to the wave that doubles the primitive cell.", "Wavevectors q are in the reciprocal axes of the conventional cell.", "The remaining notes are on the crystal's structure and ground state.", "Without a U, r²SCAN can turn an insulating oxide or halide with moments into a metal."], "caution": "Some of these results are doubtful; see the notes after them.", "values": {"has_imaginary_modes": false, "highest_frequency_cm-1": 659, "optical_frequencies_at_gamma_cm-1": [70, 87, 91, 141, 163, 169, 171, 183, 192, 209, 214, 231, 232, 237, 249, 291, 293, 307, 318, 336, 339, 342, 354, 382, 389, 424, 524, 531, 532, 534, 560, 572, 578], "frequencies_at_zone_boundary_cm-1": {"q = (0, 0, 1)": [38, 56, 57, 69, 88, 90, 100, 163, 169, 179, 181, 183, 209, 218, 230, 237, 246, 249, 293, 304, 316, 318, 335, 336, 342, 354, 382, 412, 432, 487, 531, 532, 534, 563, 572, 578], "q = (1/2, 1/2, 0)": [99, 105, 139, 139, 143, 144, 146, 158, 180, 195, 210, 213, 241, 243, 249, 268, 269, 275, 309, 330, 338, 357, 367, 369, 402, 424, 476, 479, 493, 502, 533, 536, 543, 616, 634, 659], "q = (1/2, 0, 1/2)": [102, 113, 125, 142, 143, 145, 171, 189, 191, 196, 199, 206, 208, 246, 254, 258, 271, 288, 295, 306, 328, 357, 359, 370, 375, 379, 417, 437, 457, 500, 532, 549, 552, 558, 593, 601], "q = (0, 1/2, 1/2)": [118, 119, 126, 138, 138, 147, 156, 181, 182, 191, 203, 213, 214, 220, 256, 268, 270, 279, 300, 308, 317, 327, 333, 351, 375, 375, 394, 410, 511, 513, 523, 531, 536, 562, 563, 617]}, "dispersion_cm-1": {"(ζ, 0, 0)": {"ζ = 0": [0, 0, 0, 70, 87, 91, 141, 163, 169, 171, 183, 192, 209, 214, 231, 232, 237, 249, 291, 293, 307, 318, 336, 339, 342, 354, 382, 389, 424, 524, 531, 533, 533, 560, 572, 578], "ζ = 1/2": [102, 113, 125, 142, 143, 146, 171, 188, 192, 198, 199, 205, 208, 246, 251, 264, 266, 289, 294, 306, 328, 357, 359, 370, 375, 379, 417, 437, 457, 500, 532, 549, 552, 558, 593, 601], "ζ = 1": [38, 56, 57, 69, 88, 90, 100, 163, 169, 179, 181, 183, 209, 218, 230, 237, 246, 249, 293, 304, 316, 318, 335, 336, 342, 354, 382, 412, 432, 487, 531, 532, 534, 563, 572, 578]}, "(0, ζ, 0)": {"ζ = 0": [0, 0, 0, 70, 87, 91, 141, 163, 169, 171, 183, 192, 209, 214, 231, 232, 237, 249, 291, 293, 307, 318, 336, 339, 342, 354, 382, 389, 424, 524, 531, 533, 533, 560, 572, 578], "ζ = 1/2": [118, 119, 126, 138, 138, 147, 156, 182, 183, 188, 202, 213, 214, 223, 250, 268, 276, 283, 292, 307, 321, 327, 333, 350, 374, 376, 394, 410, 511, 513, 523, 531, 536, 562, 563, 617], "ζ = 1": [38, 56, 57, 69, 88, 90, 100, 163, 169, 179, 181, 183, 209, 218, 230, 237, 246, 249, 293, 304, 316, 318, 335, 336, 342, 354, 382, 412, 432, 487, 531, 532, 534, 563, 572, 578]}, "(0, 0, ζ)": {"ζ = 0": [0, 0, 0, 70, 87, 91, 141, 163, 169, 171, 183, 192, 209, 214, 231, 232, 237, 249, 291, 293, 307, 318, 336, 339, 342, 354, 382, 389, 424, 524, 531, 533, 533, 560, 572, 578], "ζ = 1/2": [24, 32, 50, 65, 84, 87, 129, 163, 169, 174, 182, 188, 209, 216, 231, 237, 239, 249, 293, 299, 310, 318, 336, 337, 342, 354, 382, 399, 426, 508, 531, 533, 534, 562, 572, 578], "ζ = 1": [38, 56, 57, 69, 88, 90, 100, 163, 169, 179, 181, 183, 209, 218, 230, 237, 246, 249, 293, 304, 316, 318, 335, 336, 342, 354, 382, 412, 432, 487, 531, 532, 534, 563, 572, 578]}}, "density_of_states": {"bin_width_cm-1": 40, "percent_of_modes": [0, 1, 7, 10, 10, 13, 8, 8, 8, 8, 5, 3, 3, 8, 5, 3, 0]}, "mean_frequency_cm-1": 313, "mean_frequency_by_element_cm-1": {"Li": 361, "Y": 152, "Ti": 308, "O": 399, "S": 238}, "debye_temperature_of_the_mean_frequency_K": 600, "widest_gap_cm-1": 0, "zero_point_energy_meV_per_atom": 58.2, "vibrational_free_energy_meV_per_atom": {"50 K": 58, "100 K": 57, "200 K": 47, "298 K": 30, "600 K": -61, "1000 K": -239}, "vibrational_entropy_J_per_K_mol_atoms": {"50 K": 0.9, "100 K": 4.5, "200 K": 13.2, "298 K": 20.6, "600 K": 36.2, "1000 K": 48.5}, "isochoric_heat_capacity_J_per_K_mol_atoms": {"50 K": 2.6, "100 K": 8.5, "200 K": 16.6, "298 K": 20.3, "600 K": 23.6, "1000 K": 24.4}, "isochoric_specific_heat_at_298_K_J_per_g_K": 0.573, "mean_on_site_force_constant_N_per_m": {"Li": 64, "Y": 141, "Ti": 311, "O": 170, "S": 115}, "rms_displacement_along_one_axis_at_298_K_Å": {"Li": 0.15, "Y": 0.073, "Ti": 0.062, "O": 0.081, "S": 0.077}, "rms_displacement_along_one_axis_at_0_K_Å": {"Li": 0.096, "Y": 0.038, "Ti": 0.038, "O": 0.057, "S": 0.049}, "rms_displacement_by_axis_at_298_K_Å": {"Li": {"a": 0.222, "b": 0.086, "c": 0.104}, "Y": {"a": 0.069, "b": 0.067, "c": 0.081}, "Ti": {"a": 0.062, "b": 0.056, "c": 0.067}, "O": {"a": 0.086, "b": 0.073, "c": 0.082}, "S": {"a": 0.08, "b": 0.081, "c": 0.071}}}, "structure": {"cell": {"a": 3.839, "b": 3.929, "c": 22.213}, "sites": [["Li", "2a", 0, 0, 0], ["Y", "4j", 0.5, 0, 0.1642], ["Ti", "4j", 0.5, 0, 0.415], ["O", "2d", 0.5, 0, 0.5], ["O", "4i", 0, 0, 0.0925], ["O", "4i", 0, 0, 0.3978], ["S", "4j", 0.5, 0, 0.2957]], "relaxed_in": "r²SCAN", "starting_structure": "a measured one from the Crystallography Open Database"}, "ground_state": {"method": "r²SCAN", "program": "dft", "energy_above_hull_meV_per_atom": 46, "magnetic_order": "ferromagnetic", "kind_of_order_is_decided_in_this_method": false}, "notes_on_the_results": {"notes": ["Those differ slightly, which adds to the error of any difference between the runs, and can by itself fail a check.", "The zone's boundary is listed only where a wave doubles the cell. The softest mode there has 48% of its kinetic energy on Y, 21% on Ti, 16% on S and 14% on O, and moves the atoms mostly along a.", "The spectrum has no gap wider than 6 cm⁻¹.", "It's calculated as a metal, without LO–TO splitting, so if the real crystal has a gap, the top of each band of modes may be too low.", "The forces are those of its calculated ferromagnetic order at 0 K.", "The remaining notes are on the crystal's structure and ground state.", "The magnetic order is undecided, since the lowest states are too close to rank with confidence. DFT often gives a metal weak moments that the real one lacks, so this one's may not be real.", "The ground state's Fermi level lies about 0.8 eV above a gap of about 1.4 eV, with 1 electron between them for every 12 atoms."]}, "run_times": {"this_property": ["r²SCAN single point, 121 runs (spin-polarised): from 37 s (12 atoms, 768 k-points) to 21 min (48 atoms, 192 k-points) on 16 vCPUs, summing to 8.7 h.", "r²SCAN single point, 7 runs (24 atoms, 800 k-points, spin-polarised): 9.8 to 38 min each on 16 vCPUs (Intel Xeon), summing to 2.3 h.", "phonopy, phonon spectrum and thermal properties from given force constants (12 atoms): 4 s on 4 vCPUs (Intel Xeon).", "phonopy, phonon density of states from given force constants (12 atoms): 2 s on 4 vCPUs (Intel Xeon).", "phonopy, phonon dispersion from given force constants (12 atoms): 1 s on 4 vCPUs (Intel Xeon).", "Together these used 176 vCPU-hours."]}}